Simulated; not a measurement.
{"series": "The ions of HfF₂₋ₙ(OH)ₙ, in the gas", "what_changes": "the number of F ligands that OH replaces, n", "about": "These values are gathered from the members' own records, and the series may have further members that aren't given here. A pair of members is compared in the methods that have both. The methods disagree on it if two put it in opposite orders, each by more than any stated margin, and it's otherwise too close to tell if one is within that margin. Signs are counted likewise. A percentage is null where the mean size is within the margin. Agreement between methods doesn't show that they're right.", "quantities": [{"quantity": "the vertical ionisation energy, in eV", "methods_and_checks": ["Single points in PySCF, in a triple-zeta basis with diffuse functions (quadruple zeta for CCSD(T)), on ωB97X-D3(BJ) structures, with a shared spin–orbit shift and, unless the value is vertical, zero-point energy. A member may never have been made. The check that follows covers only the members that are marked as within it. On 24 measured vertical ionisation energies of transition metals' compounds (d⁰ and d¹⁰ halides and oxides, metallocenes and two carbonyls), ωB97M-V is off by a mean of 0.22 eV (2.3%), which passes the limit of 5% that was set beforehand, as do its trends."], "members": [{"member": "HfF2", "ωB97M-V": 8.05, "PBE0-D3(BJ)": 7.84, "r²SCAN-D4": 7.84, "B2GP-PLYP-D3(BJ)": 7.94, "CCSD(T)": 8.1}, {"member": "Hf(OH)2", "ωB97M-V": 7.08, "PBE0-D3(BJ)": 6.85, "r²SCAN-D4": 6.65, "B2GP-PLYP-D3(BJ)": 6.93, "CCSD(T)": 7.08}], "agreement": {"margin": 0.05, "all methods": {"on_each_member's_sign": {"agree": 2, "disagree": 0}, "on_each_pair's_order": {"agree": 1, "disagree": 0}}, "PBE0-D3(BJ) against ωB97M-V": {"on_each_member's_sign": {"agree": 2, "disagree": 0}, "on_each_pair's_order": {"agree": 1, "disagree": 0}, "mean_difference": -0.22, "mean_absolute_difference_as_percent_of_the_mean_size": 2.9, "mean_absolute_difference_in_changes_between_members_as_percent_of_their_mean_size": 2.1}, "r²SCAN-D4 against ωB97M-V": {"on_each_member's_sign": {"agree": 2, "disagree": 0}, "on_each_pair's_order": {"agree": 1, "disagree": 0}, "mean_difference": -0.32, "mean_absolute_difference_as_percent_of_the_mean_size": 4.2, "mean_absolute_difference_in_changes_between_members_as_percent_of_their_mean_size": 22.7}, "B2GP-PLYP-D3(BJ) against ωB97M-V": {"on_each_member's_sign": {"agree": 2, "disagree": 0}, "on_each_pair's_order": {"agree": 1, "disagree": 0}, "mean_difference": -0.13, "mean_absolute_difference_as_percent_of_the_mean_size": 1.7, "mean_absolute_difference_in_changes_between_members_as_percent_of_their_mean_size": 4.1}, "CCSD(T) against ωB97M-V": {"on_each_member's_sign": {"agree": 2, "disagree": 0}, "on_each_pair's_order": {"agree": 1, "disagree": 0}, "mean_difference": 0.025, "mean_absolute_difference_as_percent_of_the_mean_size": 0.3, "mean_absolute_difference_in_changes_between_members_as_percent_of_their_mean_size": 5.2}}}, {"quantity": "the adiabatic ionisation energy, in eV", "methods_and_checks": ["Single points in PySCF, in a triple-zeta basis with diffuse functions (quadruple zeta for CCSD(T)), on ωB97X-D3(BJ) structures, with a shared spin–orbit shift and, unless the value is vertical, zero-point energy. A member may never have been made. Each ion has the lowest form that any start reached. Other isomers weren't searched for, and may lie lower. The check that follows covers only the members that are marked as within it. On 23 measured adiabatic ionisation energies of transition metals' compounds (small oxides, carbonyls, Cp compounds and three monofluorides), ωB97M-V is off by a mean of 0.22 eV (2.9%), which passes the limit of 5% that was set beforehand, as do its trends."], "members": [{"member": "HfF2", "ωB97M-V": 7.78, "PBE0-D3(BJ)": 7.52, "r²SCAN-D4": 7.48, "B2GP-PLYP-D3(BJ)": 7.68, "CCSD(T)": 7.86}, {"member": "Hf(OH)2", "ωB97M-V": 6.66, "PBE0-D3(BJ)": 6.37, "r²SCAN-D4": 6.1, "B2GP-PLYP-D3(BJ)": 6.55, "CCSD(T)": 6.73}], "agreement": {"margin": 0.05, "all methods": {"on_each_member's_sign": {"agree": 2, "disagree": 0}, "on_each_pair's_order": {"agree": 1, "disagree": 0}}, "PBE0-D3(BJ) against ωB97M-V": {"on_each_member's_sign": {"agree": 2, "disagree": 0}, "on_each_pair's_order": {"agree": 1, "disagree": 0}, "mean_difference": -0.275, "mean_absolute_difference_as_percent_of_the_mean_size": 3.8, "mean_absolute_difference_in_changes_between_members_as_percent_of_their_mean_size": 2.7}, "r²SCAN-D4 against ωB97M-V": {"on_each_member's_sign": {"agree": 2, "disagree": 0}, "on_each_pair's_order": {"agree": 1, "disagree": 0}, "mean_difference": -0.43, "mean_absolute_difference_as_percent_of_the_mean_size": 6.0, "mean_absolute_difference_in_changes_between_members_as_percent_of_their_mean_size": 23.2}, "B2GP-PLYP-D3(BJ) against ωB97M-V": {"on_each_member's_sign": {"agree": 2, "disagree": 0}, "on_each_pair's_order": {"agree": 1, "disagree": 0}, "mean_difference": -0.105, "mean_absolute_difference_as_percent_of_the_mean_size": 1.5, "mean_absolute_difference_in_changes_between_members_as_percent_of_their_mean_size": 0.9}, "CCSD(T) against ωB97M-V": {"on_each_member's_sign": {"agree": 2, "disagree": 0}, "on_each_pair's_order": {"agree": 1, "disagree": 0}, "mean_difference": 0.075, "mean_absolute_difference_as_percent_of_the_mean_size": 1.0, "mean_absolute_difference_in_changes_between_members_as_percent_of_their_mean_size": 0.9}}}, {"quantity": "the adiabatic electron affinity, in eV", "methods_and_checks": ["Single points in PySCF, in a triple-zeta basis with diffuse functions (quadruple zeta for CCSD(T)), on ωB97X-D3(BJ) structures, with a shared spin–orbit shift and, unless the value is vertical, zero-point energy. A member may never have been made. Each ion has the lowest form that any start reached. Other isomers weren't searched for, and may lie lower. The check that follows covers only the members that are marked as within it. On 36 measured adiabatic electron affinities of transition metals' compounds (mostly oxides and carbonyls, with only two halides), ωB97M-V is off by a mean of 0.20 eV (9.8%), which passes the limit of 12% that was set beforehand, as do its trends."], "members": [{"member": "HfF2", "ωB97M-V": 0.79, "PBE0-D3(BJ)": 0.91, "r²SCAN-D4": 0.85, "B2GP-PLYP-D3(BJ)": 0.83, "CCSD(T)": 0.77}, {"member": "Hf(OH)2", "ωB97M-V": 0.1, "PBE0-D3(BJ)": 0.25, "r²SCAN-D4": 0.48, "B2GP-PLYP-D3(BJ)": 0.15, "CCSD(T)": 0.15}], "agreement": {"margin": 0.05, "all methods": {"on_each_member's_sign": {"agree": 2, "disagree": 0}, "on_each_pair's_order": {"agree": 1, "disagree": 0}}, "PBE0-D3(BJ) against ωB97M-V": {"on_each_member's_sign": {"agree": 2, "disagree": 0}, "on_each_pair's_order": {"agree": 1, "disagree": 0}, "mean_difference": 0.135, "mean_absolute_difference_as_percent_of_the_mean_size": 30.3, "mean_absolute_difference_in_changes_between_members_as_percent_of_their_mean_size": 4.3}, "r²SCAN-D4 against ωB97M-V": {"on_each_member's_sign": {"agree": 2, "disagree": 0}, "on_each_pair's_order": {"agree": 1, "disagree": 0}, "mean_difference": 0.22, "mean_absolute_difference_as_percent_of_the_mean_size": 49.4, "mean_absolute_difference_in_changes_between_members_as_percent_of_their_mean_size": 46.4}, "B2GP-PLYP-D3(BJ) against ωB97M-V": {"on_each_member's_sign": {"agree": 2, "disagree": 0}, "on_each_pair's_order": {"agree": 1, "disagree": 0}, "mean_difference": 0.045, "mean_absolute_difference_as_percent_of_the_mean_size": 10.1, "mean_absolute_difference_in_changes_between_members_as_percent_of_their_mean_size": 1.4}, "CCSD(T) against ωB97M-V": {"on_each_member's_sign": {"agree": 2, "disagree": 0}, "on_each_pair's_order": {"agree": 1, "disagree": 0}, "mean_difference": 0.015, "mean_absolute_difference_as_percent_of_the_mean_size": 7.9, "mean_absolute_difference_in_changes_between_members_as_percent_of_their_mean_size": 10.1}}}, {"quantity": "the peak of the total cross section for ionisation by electrons, in Å²", "methods_and_checks": ["The binary-encounter-Bethe (BEB) model, on PySCF's Hartree–Fock orbitals with its threshold moved to DFT's ionisation energy, or on G₀W₀'s levels from ωB97X-D3(BJ). Both have core potentials beyond Ne. On 1 measured peak cross section of a transition metal's compound, BEB on Hartree–Fock's levels is off by 0.30 Å² (2.0%), but that is too few to judge."], "members": [{"member": "HfF2", "BEB on Hartree–Fock's levels": 6.18, "BEB on G₀W₀'s levels": 7.18}, {"member": "Hf(OH)2", "BEB on Hartree–Fock's levels": 8.57, "BEB on G₀W₀'s levels": 9.87}], "agreement": {"BEB on G₀W₀'s levels against BEB on Hartree–Fock's levels": {"on_each_member's_sign": {"agree": 2, "disagree": 0}, "on_each_pair's_order": {"agree": 1, "disagree": 0}, "mean_difference": 1.15, "mean_absolute_difference_as_percent_of_the_mean_size": 15.6, "mean_absolute_difference_in_changes_between_members_as_percent_of_their_mean_size": 12.6}}}, {"quantity": "the mean static electronic polarisability, in Å³", "methods_and_checks": ["ωB97M-V without its VV10 term, in PySCF, with all electrons in x2c-TZVPPall and diffuse functions. The polarisability is the electronic part alone, from the dipole in small static fields. The check that follows covers only the members that are marked as within it. On 16 measured polarisabilities (of hydrides, halides, three metallocenes and OsO4), ωB97M-V is off by a mean of 0.31 Å³ (3.6%), which passes the limit of 6% that was set beforehand, as do its trends."], "members": [{"member": "HfF2", "ωB97M-V": 9.96}, {"member": "Hf(OH)2", "ωB97M-V": 11.9}]}]}